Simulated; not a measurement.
{"series": "Ru(dmbd)(CO)3* + O* → Ru(CH3C(CH)C(CH2)CH3)(CO)3* + OH* (dmbd is 2,3-dimethylbutadiene, C6H10), on the clean faces of conductors", "what_changes": "the face", "about": "These values are gathered from the members' own records, and the series may have further members that aren't given here. A pair of members is compared in the methods that have both. The methods disagree on it if two put it in opposite orders, each by more than any stated margin, and it's otherwise too close to tell if one is within that margin. Signs are counted likewise. A percentage is null where the mean size is within the margin. Agreement between methods doesn't show that they're right.", "quantities": [{"quantity": "the reaction's energy, in eV", "methods_and_checks": ["Plane-wave PAW DFT. rev-vdW-DF2 made the structures and vibrations, from starts that learned potentials proposed, and r²SCAN+rVV10, optB88-vdW and RPBE are single points on those structures. optB88-vdW is close kin to rev-vdW-DF2, so their agreement shows little, and RPBE has no dispersion, so it binds large fragments too weakly. A star marks what is adsorbed. Each fragment is alone in its cell on a clean face, where a film that grows is crowded and rough. Energies are electronic, with no zero-point energy unless they say so. Against 9 binding energies of H, O and small molecules on Ru, Rh and Ir, derived from measurements, the mean absolute error was 0.33 eV (29% of the mean size) in rev-vdW-DF2, 0.49 (43%) in r²SCAN+rVV10, 0.33 (29%) in optB88-vdW and 0.29 (25%) in RPBE. In rev-vdW-DF2, all of them were too strong. RPBE's error is mostly that of NH₃ and two alkanes, which it binds too weakly or not at all. In rev-vdW-DF2, 7 differences between them of over 0.2 eV (0.61 on average) were 25% off, and 100% had the right sign. So rev-vdW-DF2 missed our pass mark (0.2 eV and 25%, with differences under 50% off and 85% right in sign). Trends between faces are barely tested. No measured case had a halogen, a precursor or a large ligand, or was on Mo or a compound. In all 26 whole reactions that were checked against tabulated enthalpies (of metal halides, carbonyls and RuO₄), all four methods put the way from the gaseous precursor to the film too far uphill, by a mean 1.6 to 1.9 eV a molecule (47% to 57% of the mean size). Their spread doesn't show this error, and how it's shared among the steps is unknown."], "members": [{"member": "Ru(0001)", "note": "Ru(dmbd)(CO)3* has a ligand that touches its Ru only by another atom than the usual C, which is 2.70 Å away.", "rev-vdW-DF2": 0.4, "r²SCAN+rVV10": 0.4, "optB88-vdW": 0.51, "RPBE": 0.31}, {"member": "Ru(10-11)", "rev-vdW-DF2": 0.06, "r²SCAN+rVV10": 0.1, "optB88-vdW": 0.07, "RPBE": 0.07}, {"member": "Ru(10-15)", "rev-vdW-DF2": -0.31, "r²SCAN+rVV10": -0.28, "optB88-vdW": -0.26, "RPBE": -0.55}], "agreement": {"margin": 0.05, "all methods but RPBE": {"on_each_member's_sign": {"agree": 3, "disagree": 0}, "on_each_pair's_order": {"agree": 3, "disagree": 0}}, "all methods": {"on_each_member's_sign": {"agree": 3, "disagree": 0}, "on_each_pair's_order": {"agree": 3, "disagree": 0}}, "r²SCAN+rVV10 against rev-vdW-DF2": {"on_each_member's_sign": {"agree": 3, "disagree": 0}, "on_each_pair's_order": {"agree": 3, "disagree": 0}, "mean_difference": 0.0233, "mean_absolute_difference_as_percent_of_the_mean_size": 9.1, "mean_absolute_difference_in_changes_between_members_as_percent_of_their_mean_size": 5.6}, "optB88-vdW against rev-vdW-DF2": {"on_each_member's_sign": {"agree": 3, "disagree": 0}, "on_each_pair's_order": {"agree": 3, "disagree": 0}, "mean_difference": 0.0567, "mean_absolute_difference_as_percent_of_the_mean_size": 22.1, "mean_absolute_difference_in_changes_between_members_as_percent_of_their_mean_size": 14.1}, "RPBE against rev-vdW-DF2": {"on_each_member's_sign": {"agree": 3, "disagree": 0}, "on_each_pair's_order": {"agree": 3, "disagree": 0}, "mean_difference": -0.107, "mean_absolute_difference_as_percent_of_the_mean_size": 44.2, "mean_absolute_difference_in_changes_between_members_as_percent_of_their_mean_size": 35.2}}}, {"quantity": "the barrier, as the rise from the reactants to the highest of them, the top and the products, in eV", "methods_and_checks": ["Plane-wave PAW DFT. rev-vdW-DF2 made the structures and vibrations, from starts that learned potentials proposed, and r²SCAN+rVV10, optB88-vdW and RPBE are single points on those structures. optB88-vdW is close kin to rev-vdW-DF2, so their agreement shows little, and RPBE has no dispersion, so it binds large fragments too weakly. A star marks what is adsorbed. Each fragment is alone in its cell on a clean face, where a film that grows is crowded and rough. Energies are electronic, with no zero-point energy unless they say so. Against 15 barriers of small molecules on Ru, Rh, Ir and NiAl, derived from measurements (three are those of functionals that match molecular beams, one of them RPBE), the mean absolute error was 0.41 eV (46% of the mean size) in rev-vdW-DF2, 0.50 (55%) in r²SCAN+rVV10, 0.35 (39%) in optB88-vdW and 0.16 (18%) in RPBE. On average rev-vdW-DF2 put the 7 from the gas 0.56 eV (77%) too low, the 5 splittings on the surface 0.29 eV (31%) too low and the 3 recombinations 0.28 eV (22%) too high. In rev-vdW-DF2, 29 differences between them of over 0.2 eV (0.87 on average) were 58% off, and 86% had the right sign. So rev-vdW-DF2 missed our pass mark (0.2 eV and 25%, with differences under 50% off and 85% right in sign). RPBE met it. Trends between faces are barely tested. No measured case had a halogen, a precursor or a large ligand, or was on Mo or a silicide. In all 26 whole reactions that were checked against tabulated enthalpies (of metal halides, carbonyls and RuO₄), all four methods put the way from the gaseous precursor to the film too far uphill, by a mean 1.6 to 1.9 eV a molecule (47% to 57% of the mean size). Their spread doesn't show this error, and how it's shared among the steps is unknown."], "members": [{"member": "Ru(0001)", "note": "Ru(dmbd)(CO)3* has a ligand that touches its Ru only by another atom than the usual C, which is 2.70 Å away.", "rev-vdW-DF2": 1.93, "r²SCAN+rVV10": 2.11, "optB88-vdW": 1.98, "RPBE": 1.68}, {"member": "Ru(10-11)", "rev-vdW-DF2": 1.61, "r²SCAN+rVV10": 1.69, "optB88-vdW": 1.62, "RPBE": 1.6}, {"member": "Ru(10-15)", "rev-vdW-DF2": 1.7, "r²SCAN+rVV10": 1.8, "optB88-vdW": 1.74, "RPBE": 1.68}], "agreement": {"margin": 0.05, "all methods but RPBE": {"on_each_member's_sign": {"agree": 3, "disagree": 0}, "on_each_pair's_order": {"agree": 3, "disagree": 0}}, "all methods": {"on_each_member's_sign": {"agree": 3, "disagree": 0}, "on_each_pair's_order": {"agree": 2, "disagree": 0, "too_close_to_tell": 1}}, "r²SCAN+rVV10 against rev-vdW-DF2": {"on_each_member's_sign": {"agree": 3, "disagree": 0}, "on_each_pair's_order": {"agree": 3, "disagree": 0}, "mean_difference": 0.12, "mean_absolute_difference_as_percent_of_the_mean_size": 6.9, "mean_absolute_difference_in_changes_between_members_as_percent_of_their_mean_size": 31.3}, "optB88-vdW against rev-vdW-DF2": {"on_each_member's_sign": {"agree": 3, "disagree": 0}, "on_each_pair's_order": {"agree": 3, "disagree": 0}, "mean_difference": 0.0333, "mean_absolute_difference_as_percent_of_the_mean_size": 1.9, "mean_absolute_difference_in_changes_between_members_as_percent_of_their_mean_size": 12.5}, "RPBE against rev-vdW-DF2": {"on_each_member's_sign": {"agree": 3, "disagree": 0}, "on_each_pair's_order": {"agree": 2, "disagree": 0, "too_close_to_tell": 1}, "mean_difference": -0.0933, "mean_absolute_difference_as_percent_of_the_mean_size": 5.3, "mean_absolute_difference_in_changes_between_members_as_percent_of_their_mean_size": 75.0}}}]}